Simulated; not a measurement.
{"formula": "Ca2PI", "space_group": "R-3m", "property": "effective masses", "method": {"name": "r²SCAN+rVV10 without spin–orbit coupling or phonons, as the bare bands' conductivity masses, averaged over each edge's carriers at 300 K", "program": "The DFT code and BoltzTraP2 26.3.1", "known_error": "In our tests against HSE06 with spin–orbit coupling, r²SCAN's mean masses were 8% off for the electrons of 12 semiconductors and 13% off for the holes of nine, which were mostly too light."}, "notes": ["A carrier's mass is the harmonic mean over directions.", "The distance to the next band is the least at one k-point, among the states within 0.1 eV of the edge.", "Spin–orbit coupling on its heavy atoms can change the masses markedly.", "Spin–orbit coupling splits a degenerate valence top, and can make the holes' density-of-states mass lighter.", "Coordinates of k are in the reciprocal axes of the conventional cell.", "The remaining notes are on the crystal's structure and ground state.", "The gap in r²SCAN+rVV10 is typically 20 to 30% too narrow, by our tests."], "caution": "The crystal's structure or ground state is in some doubt; see the notes after the results.", "values": {"electron_mass_mₑ": 0.47, "electron_masses_by_direction_mₑ": {"in the ab plane": 0.45, "along c": 0.51}, "electron_density_of_states_mass_mₑ": 1.1, "effective_density_of_conduction_states_at_300_K_per_cm3": 3.1e+19, "conduction_bottom_at": "zone-boundary point k = (0, 0.5, 1)", "distance_to_the_next_conduction_band_eV": 1.35, "hole_mass_mₑ": 1.9, "hole_masses_by_direction_mₑ": {"in the ab plane": 1.7, "along c": 2.7}, "hole_density_of_states_mass_mₑ": 2.8, "effective_density_of_valence_states_at_300_K_per_cm3": 1.2e+20, "valence_top_at": "Γ", "distance_to_the_next_valence_band_eV": 0.0}, "structure": {"cell": {"a": 4.28, "c": 22.096}, "sites": [["Ca", "6c", 0, 0, 0.2697], ["P", "3a", 0, 0, 0], ["I", "3b", 0, 0, 0.5]], "relaxed_in": "r²SCAN+rVV10", "starting_structure": "a measured one from the Crystallography Open Database"}, "ground_state": {"method": "r²SCAN+rVV10", "program": "dft", "energy_above_hull_meV_per_atom": 0, "magnetic_order": "none"}, "notes_on_the_results": {"notes": ["Two bands meet at the valence top.", "The remaining notes are on the crystal's structure and ground state.", "Learned potentials relaxed some other structures of this formula and put them higher, and DFT didn't calculate them, so one may still be lower."]}, "run_times": {"this_property": ["r²SCAN+rVV10 single point with band energies, 6 runs (4 atoms, 81 k-points): from 5 s (bands at 58 k-points) to 14 s (bands at 320 k-points) on 4 vCPUs (AMD EPYC), summing to 67 s.", "BoltzTraP2, band interpolation and Boltzmann transport (4 atoms, 3 bands, 633 irreducible k-points): 30 s on 4 vCPUs (Intel Xeon).", "Together these used 6.5 vCPU-minutes."]}}